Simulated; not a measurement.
{"formula": "Na2BeGeCl6", "space_group": "R3", "property": "spin–orbit splittings at the band edges", "method": {"name": "r²SCAN with spin–orbit coupling", "program": "dft", "known_error": "In our tests on 11 semiconductors with no atom heavier than tellurium, r²SCAN's split-off energies were typically 5% under the measured ones (in Carrier and Wei, arXiv:cond-mat/0403409), while its gaps are usually too narrow, and its spin splittings have had only one test against measurement (Sakano et al., arXiv:1205.3005)."}, "notes": ["The bands, and so the gap, were made self-consistent with spin–orbit coupling, with no atom moved.", "Coordinates of k are in the reciprocal axes of the conventional cell.", "The remaining notes are on the crystal's structure and ground state.", "The gap of a halide in r²SCAN+rVV10 is typically 25 to 35% too narrow, by our tests."], "values": {"r²SCAN_gap_without_the_coupling_eV": 4.6, "r²SCAN_gap_with_the_coupling_eV": 4.59, "valence_top_at": "near k = (0, 0.36, 1.26)", "conduction_bottom_at": "near k = (0.47, 0.04, 0.47)", "valence_spin_splitting_meV": 3, "conduction_spin_splitting_meV": 7, "conduction_spin_splitting_coefficient_α_eV_Å": 0.09}, "structure": {"cell": {"a": 6.512, "c": 19.868}, "sites": [["Na", "3a", 0, 0, 0], ["Na", "3a", 0, 0, 0.4977], ["Be", "3a", 0, 0, 0.2526], ["Ge", "3a", 0, 0, 0.8054], ["Cl", "9b", 0.0203, 0.3058, 0.2529], ["Cl", "9b", 0.0249, 0.6776, 0.4128]], "relaxed_in": "r²SCAN+rVV10", "starting_structure": "a calculated one from the Alexandria database"}, "ground_state": {"method": "r²SCAN+rVV10", "program": "dft", "energy_above_hull_meV_per_atom": 44, "magnetic_order": "none"}, "notes_on_the_results": {"notes": ["Without the coupling, neither edge is a threefold level that lies clear of the other bands, so no split-off energy is given.", "Spins at the valence edge: the band's two branches lie 2.7 meV apart. The edge lies 0.176 Å⁻¹ from the zone-boundary point k = (0, 0.5, 1), where time reversal makes them meet, and 4.3 meV higher than the band there. That is more than the splitting, so the edge has been moved by something else, and no linear coefficient describes it.", "Spins at the conduction edge: the band's two branches lie 7.4 meV apart. The edge lies 0.042 Å⁻¹ from the zone-boundary point k = (0.5, 0, 0.5), where time reversal makes them meet, and 2.0 meV lower than the band there. Near that point they part by 2αk, with a linear coefficient α of 0.09 eV Å roughly along [2 −3 1], under 0.05 roughly along [2 3 1], and next to nothing at right angles to both. The spins mix Rashba's pattern with Dresselhaus's. Their component along any one axis makes up at most 83% of their squared length, with each direction of k weighted by its splitting squared. The points that are equivalent to it, or nearly, have other axes, and over them all the share is 50%. Rashba's pattern makes up 31% of the spins' squared length, with the same weights."]}, "run_times": {"this_property": ["r²SCAN single point, 2 runs (10 atoms): 9 s (50 k-points) and 16 s (196 k-points) on 4 vCPUs (Intel Xeon).", "r²SCAN single point with band energies, 3 runs (10 atoms, 50 k-points): from 11 s (bands at 15 k-points) to 26 s (bands at 62 k-points) on 4 vCPUs (Intel Xeon), summing to 58 s.", "r²SCAN+SOC single point with band energies (10 atoms, 50 k-points, with a search for the band edges over many further k-points): 21 s on 16 vCPUs (Intel Xeon).", "Together these used 11 vCPU-minutes."]}}